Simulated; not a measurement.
{"formula": "AcPaNi2Si2", "space_group": "P-3m1", "property": "Bader charges", "method": {"name": "r²SCAN, with Bader's analysis of the density", "program": "our DFT code", "known_error": "In our tests on over 100 crystals, our DFT code's and VASP's mean charges of an element differed by 0.01 e in the median, and by about 0.3 e at most, in perchlorates, where our DFT code's match a calculation with all the electrons."}, "notes": ["A Bader charge is not an oxidation state: in a salt it's usually smaller, and in an alloy it also counts how the atoms share the space.", "Our own script averages the atoms' charges, and gives any maximum of the density on a bond between two like atoms of a non-metal or metalloid to those atoms.", "Electrons between the atoms, as in an electride, count as an atom's unless the density has a maximum there.", "The values leave out spin–orbit coupling.", "The remaining notes are on the crystal's structure and ground state.", "Few compounds of Pa have been made, so a missing competing phase is likelier than usual.", "DFT can miss strong correlation in the 5f bands of protactinium, so the real states at the Fermi level may be quite different."], "values": {"mean_charges_e": {"Ac": 1.6, "Pa": 1.65, "Ni": -0.73, "Si": -0.9}, "mean_basin_volumes_Å3": {"Ac": 25.6, "Pa": 19.9, "Ni": 16.3, "Si": 20.3}}, "structure": {"cell": {"a": 4.127, "c": 8.051}, "sites": [["Ac", "1a", 0, 0, 0], ["Pa", "1b", 0, 0, 0.5], ["Ni", "2d", "1/3", "2/3", 0.2911], ["Si", "2d", "1/3", "2/3", 0.7201]], "relaxed_in": "r²SCAN", "starting_structure": "a calculated one from the Alexandria database"}, "ground_state": {"method": "r²SCAN", "program": "our DFT code", "energy_above_hull_meV_per_atom": 8, "magnetic_order": "none"}, "run_times": {"this_property": ["Our DFT code, r²SCAN single point with Bader charges (6 atoms, 882 k-points): 57 s on 4 vCPUs (Intel Xeon)."]}}